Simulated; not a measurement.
{"subject": "A step of wet etching: the Si–N bond of SiCl(OH)₂–NHSiH₃, attacked in water by HF, with 3 further water molecules", "context": "The cluster is a free molecule that stands for one site of nitride with leftover Cl, with no lattice to hold it. The etchant is met in dilute HF. Clusters and etchants are crossed systematically, so this needn't be a workable etch, and one step's rate isn't a film's etch rate.", "cluster_smiles": "O[Si:1](O)(Cl)[NH:2][SiH3]", "etchant_smiles": "[FH:3]", "numbered_atoms": "1 is the centre, 2 leaves it, and 3 or an atom like it attacks. Protons on N, O, S and halogens are free to move, so the names are of the starting forms.", "total_charge": 0, "method": {"search": "A learned potential (OrbMol-v2), with a correction for the solvent that we fitted to DFT, searched at random for the complexes, intermediates and saddles, with protons passing directly or by way of the other molecules. It kept only paths on which the named etchant breaks the named bond, though a water may bind the centre too, and which leave the cluster's other bonds whole. So an attack by another of the molecules, on another bond or on a capping group may be faster. Most of that search ran on a quicker network that we taught to copy the potential, which then refined the lowest. All structures are closed shells, so no path by way of radicals, or of the solid's own electrons and holes, was searched.", "structures_and_vibrations": "B3LYP-D4 in PySCF, in a C-PCM continuum of water with SMD's radii (but at least 2 Å for metals), then converged the lowest candidates, followed each saddle downhill to both its ends by relaxations in short steps, and gave the vibrations, by differences of its forces. Its basis is def2-SVP on H to F, and def2-TZVP on heavier atoms without the main groups' f functions, with diffuse functions on N, chalcogens and halogens. Every structure, vibration and energy here is from DFT or beyond. ", "energies": "Final energies are single points by PySCF, in the def2-TZVPD basis with density fitting, in SMD's continuum of water at 25 °C, with SMD18's radii for Br and I and at least 2 Å for each metal. Elements past Kr have def2's scalar-relativistic core potentials, and there is no other relativity, no spin–orbit coupling and no counterpoise correction. The second continuum is C-PCM, with 1.2 times the van der Waals radii (1.32 Å for H, and at least 2.4 Å for metals) and no surface tensions. The values in a vacuum are on the same structures. There most ions with two or more negative charges don't bind their last electrons, which only the basis holds in. CCSD(T) is a composite estimate of its basis limit in a vacuum, with ωB97M-V's solvation energy added: Hartree–Fock in quadruple zeta, MP2's correlation extrapolated from triple and quadruple zeta (both by PySCF), and Psi4's DLPNO-CCSD(T) less its local MP2 in triple zeta, with its normal cut-offs, but for a tight one on pairs and looser ones on triples. The bases are jun-cc-pV(n+d)Z for H, B to F and Al to Cl, cc-pwCVnZ for the d block, and aug-cc-pwCVnZ less its highest diffuse shell for the heavier p block, with core potentials from Cu on. The d block's outer cores and the heavier p block's d shells are correlated, and other cores are frozen. On 14 small reactions of ours, the local approximation was 0.014 eV (0.6% of their mean size) from canonical CCSD(T) on average, and at most 0.04 eV (3%), and bound every complex a little too weakly.", "charges_and_bond_orders": "Charges, Wiberg's bond orders (both in intrinsic atomic orbitals) and frontier levels are ωB97M-V's in SMD. Atoms are numbered by their lines in that point's own structure, and angles are in degrees.", "free_energies": "A free energy adds to each method's energy the zero-point and thermal terms of a rigid rotor and harmonic oscillator, with Grimme's free-rotor entropy for soft modes, at 1 mol/L. Each state is the lowest arrangement that was found for it, with no symmetry number or entropy of conformers, so values are for one bond. Changes of conformer and of hydrogen bonds, the moves of protons away from an intermediate's centre or within the reactants' and products' complexes, and a metal's uptake of water are all taken to be fast.", "barriers_and_rates": "The barrier is the largest rise in free energy along the path, from the separate reactants, their complex, or any intermediate that is reached before that rise's top. B3LYP-D4, with estimated thermal terms, judges which minima off the path are so reached. But where such a minimum seemed deep enough to raise the barrier, and its way in lay within about 30 kJ/mol of that top, ωB97M-V at 25 °C settles it for all methods. Every method's barrier is along the path that is lowest by ωB97M-V, which needn't be its own lowest. Rates are Eyring's, with no tunnelling or recrossing. The continuum is that of pure water at 25 °C at every temperature, which is a rough stand-in for a hot or concentrated bath, and its own entropy is counted in the energy. Bringing molecules together costs a gas's entropy here, so a barrier from the separate reactants probably grows too fast with temperature, by roughly 15 kJ/mol in 100 K, and these rates give no reliable activation energy."}, "known_errors": "These calculations missed their check against measurements, in every method. On 31 measured rates of molecules in water, ωB97M-V's barriers are 13 kJ/mol (17%) off on average, which is over a hundredfold in rate. It orders 49 of 53 clearly different pairs of molecules' rates rightly, but its differences are about as far off as the measured ones are large. Against 19 etch rates of Si, Ge and their compounds, each taken as one site's barrier, it's 27 kJ/mol (30%) off, and orders only 16 of 21 clear pairs rightly, so it doesn't predict selectivities. Its 22 activation energies are 30 kJ/mol (51%) too low on average. No molecule tested an oxidation, fluoride's attack on Si, or any bond of Si or Ge but Si–O, and nothing tested HfO₂, ZrO₂, a low-k film or any III–V compound but AlN. For Si–N bonds, ωB97M-V's barriers are 38 kJ/mol (40%) too low on average against six etch rates of silicon nitride, and they wrongly make it faster than silica in dilute HF. In our own tests, three new searches in place of the one, with an earlier and less thorough way of following them up, moved 102 barriers by 4 kJ/mol (6%) on average, 13 of them by over 10, and by at most 26. Converging and vibrating the structures again in a triple-zeta basis on every atom moved 21 smaller cases' barriers by 1.2 kJ/mol (1.4%) on average, and by at most 4. The forces leave out the grid's response. Adding it, on a finer grid, moved 34 structures' free energies by 0.3 kJ/mol on average (0.4% of a typical barrier), and by at most 3.", "separate_reactants": {"about": "The zero of every level is the cluster alone at 1 mol/L, and the etchant together with its waters at 1 mol/L, each in the continuum.", "cluster": {"centre": "Si2", "centre's_charge": 1.75, "centre's_neighbours": [{"atoms": "Si2–N5", "group": "NH(Si), which leaves", "length_ang": 1.688, "bond_order": 0.81, "charge": -1.21, "hydrogen_bonds_accepted": 0}, {"atoms": "Si2–O1", "group": "OH", "length_ang": 1.632, "bond_order": 0.75, "charge": -0.9, "hydrogen_bonds_accepted": 0, "angle_from_the_leaving_atom": 106}, {"atoms": "Si2–O3", "group": "OH", "length_ang": 1.631, "bond_order": 0.77, "charge": -0.9, "hydrogen_bonds_accepted": 0, "angle_from_the_leaving_atom": 108}, {"atoms": "Si2–Cl4", "group": "Cl", "length_ang": 2.092, "bond_order": 0.81, "charge": -0.4, "hydrogen_bonds_accepted": 0, "angle_from_the_leaving_atom": 114}], "highest_filled_eV": -10.104, "lowest_empty_eV": 0.615}, "etchant_with_its_waters": {"molecules": "HF + 3 H₂O", "highest_filled_eV": -11.694}}, "mechanism": "associative: the centre takes a new group, and the bond breaks afterwards", "lowest_path_found": [{"point": "the reactants' complex", "molecules": "Si₂H₆NO₂Cl + HF + 3 H₂O", "free_energy_at_25_C_kJ_per_mol": {"ωB97M-V": 18.7, "PBE0-D3(BJ)": 14.4, "r²SCAN-D4": 12.1, "LC-ωPBE-D3(BJ)": 19.0, "CCSD(T)": 22.3, "ωB97M-V in C-PCM": 20.6}, "energy_without_thermal_terms_by_ωB97M-V_kJ_per_mol": -36.9, "centre": "Si2", "centre's_charge": 1.73, "centre's_neighbours": [{"atoms": "Si2–N5", "group": "NH(Si), which leaves", "length_ang": 1.692, "bond_order": 0.81, "charge": -1.2, "hydrogen_bonds_accepted": 0}, {"atoms": "Si2–O1", "group": "OH", "length_ang": 1.624, "bond_order": 0.78, "charge": -0.92, "hydrogen_bonds_accepted": 0, "angle_from_the_leaving_atom": 106}, {"atoms": "Si2–O3", "group": "OH", "length_ang": 1.632, "bond_order": 0.76, "charge": -0.9, "hydrogen_bonds_accepted": 1, "angle_from_the_leaving_atom": 110}, {"atoms": "Si2–Cl4", "group": "Cl", "length_ang": 2.099, "bond_order": 0.8, "charge": -0.4, "hydrogen_bonds_accepted": 0, "angle_from_the_leaving_atom": 112}]}, {"point": "saddle 1", "what": "Between the two ends of its descents, Si2–F7 forms, H18 moves from F7 to O8 and H20 moves from O8 to O9.", "unstable_mode_per_cm": "187i", "that_mode_mostly_changes": ["Si2–F7", "F7–H18"], "free_energy_at_25_C_kJ_per_mol": {"ωB97M-V": 42.8, "PBE0-D3(BJ)": 44.7, "r²SCAN-D4": 38.7, "LC-ωPBE-D3(BJ)": 44.0, "CCSD(T)": 53.0, "ωB97M-V in C-PCM": 50.8}, "energy_without_thermal_terms_by_ωB97M-V_kJ_per_mol": -16.8, "centre": "Si2", "centre's_charge": 1.73, "centre's_neighbours": [{"atoms": "Si2–N5", "group": "NH(Si), which leaves", "length_ang": 1.703, "bond_order": 0.79, "charge": -1.2, "hydrogen_bonds_accepted": 0}, {"atoms": "Si2–O1", "group": "OH", "length_ang": 1.659, "bond_order": 0.7, "charge": -0.88, "hydrogen_bonds_accepted": 1, "angle_from_the_leaving_atom": 118}, {"atoms": "Si2–O3", "group": "OH", "length_ang": 1.644, "bond_order": 0.75, "charge": -0.9, "hydrogen_bonds_accepted": 0, "angle_from_the_leaving_atom": 120}, {"atoms": "Si2–Cl4", "group": "Cl", "length_ang": 2.129, "bond_order": 0.74, "charge": -0.42, "hydrogen_bonds_accepted": 0, "angle_from_the_leaving_atom": 100}, {"atoms": "Si2–F7", "group": "F", "length_ang": 2.298, "bond_order": 0.17, "charge": -0.63, "hydrogen_bonds_accepted": 1, "angle_from_the_leaving_atom": 83}], "other_changing_bonds": [{"atoms": "F7–H18", "length_ang": 1.248, "bond_order": 0.31}, {"atoms": "O8–H18", "length_ang": 1.116, "bond_order": 0.51}, {"atoms": "O8–H20", "length_ang": 1.038, "bond_order": 0.63}, {"atoms": "O9–H20", "length_ang": 1.505, "bond_order": 0.2}]}, {"point": "intermediate 1", "what": "an adduct", "molecules": "Si₂H₆NO₂ClF⁻ + H₃O⁺ + 2 H₂O", "free_energy_at_25_C_kJ_per_mol": {"ωB97M-V": 13.2, "PBE0-D3(BJ)": 16.1, "r²SCAN-D4": 7.8, "LC-ωPBE-D3(BJ)": 20.7, "CCSD(T)": 18.6, "ωB97M-V in C-PCM": 19.5}, "energy_without_thermal_terms_by_ωB97M-V_kJ_per_mol": -59.8, "centre": "Si2", "centre's_charge": 1.77, "centre's_neighbours": [{"atoms": "Si2–N5", "group": "NH(Si), which leaves", "length_ang": 1.712, "bond_order": 0.8, "charge": -1.18, "hydrogen_bonds_accepted": 0}, {"atoms": "Si2–O1", "group": "OH", "length_ang": 1.689, "bond_order": 0.66, "charge": -0.86, "hydrogen_bonds_accepted": 1, "angle_from_the_leaving_atom": 122}, {"atoms": "Si2–O3", "group": "OH", "length_ang": 1.677, "bond_order": 0.69, "charge": -0.88, "hydrogen_bonds_accepted": 1, "angle_from_the_leaving_atom": 123}, {"atoms": "Si2–Cl4", "group": "Cl", "length_ang": 2.377, "bond_order": 0.5, "charge": -0.61, "hydrogen_bonds_accepted": 0, "angle_from_the_leaving_atom": 90}, {"atoms": "Si2–F7", "group": "F", "length_ang": 1.719, "bond_order": 0.47, "charge": -0.61, "hydrogen_bonds_accepted": 1, "angle_from_the_leaving_atom": 92}]}, {"point": "saddle 2", "what": "Between the two ends of its descents, H20 moves from O9 to N5.", "unstable_mode_per_cm": "928i", "that_mode_mostly_changes": ["N5–H20", "O9–H20"], "free_energy_at_25_C_kJ_per_mol": {"ωB97M-V": 9.4, "PBE0-D3(BJ)": 7.9, "r²SCAN-D4": 1.8, "LC-ωPBE-D3(BJ)": 11.0, "CCSD(T)": 14.6, "ωB97M-V in C-PCM": 10.4}, "energy_without_thermal_terms_by_ωB97M-V_kJ_per_mol": -48.3, "note": "By ωB97M-V, with the thermal terms, it lies under a neighbouring minimum, and so is no barrier from that side.", "centre": "Si2", "centre's_charge": 1.82, "centre's_neighbours": [{"atoms": "Si2–N5", "group": "NH(Si), which leaves", "length_ang": 1.791, "bond_order": 0.63, "charge": -1.08, "hydrogen_bonds_accepted": 1}, {"atoms": "Si2–O1", "group": "OH", "length_ang": 1.651, "bond_order": 0.76, "charge": -0.9, "hydrogen_bonds_accepted": 0, "angle_from_the_leaving_atom": 120}, {"atoms": "Si2–O3", "group": "OH", "length_ang": 1.666, "bond_order": 0.71, "charge": -0.87, "hydrogen_bonds_accepted": 1, "angle_from_the_leaving_atom": 117}, {"atoms": "Si2–Cl4", "group": "Cl", "length_ang": 2.408, "bond_order": 0.45, "charge": -0.6, "hydrogen_bonds_accepted": 0, "angle_from_the_leaving_atom": 86}, {"atoms": "Si2–F7", "group": "F", "length_ang": 1.678, "bond_order": 0.52, "charge": -0.64, "hydrogen_bonds_accepted": 0, "angle_from_the_leaving_atom": 93}], "other_changing_bonds": [{"atoms": "N5–H20", "length_ang": 1.323, "bond_order": 0.4}, {"atoms": "O9–H20", "length_ang": 1.201, "bond_order": 0.44}], "other_imaginary_modes_counted_as_real_per_cm": ["24i"]}, {"point": "intermediate 2", "what": "an adduct", "molecules": "Si₂H₇NO₂ClF + 3 H₂O", "free_energy_at_25_C_kJ_per_mol": {"ωB97M-V": -17.2, "PBE0-D3(BJ)": -11.1, "r²SCAN-D4": -17.9, "LC-ωPBE-D3(BJ)": -12.0, "CCSD(T)": -16.9, "ωB97M-V in C-PCM": -19.5}, "energy_without_thermal_terms_by_ωB97M-V_kJ_per_mol": -86.5, "centre": "Si2", "centre's_charge": 1.79, "centre's_neighbours": [{"atoms": "Si2–N5", "group": "NH₂(Si), which leaves", "length_ang": 1.956, "bond_order": 0.43, "charge": -0.94, "hydrogen_bonds_accepted": 0}, {"atoms": "Si2–O1", "group": "OH", "length_ang": 1.636, "bond_order": 0.75, "charge": -0.9, "hydrogen_bonds_accepted": 1, "angle_from_the_leaving_atom": 89}, {"atoms": "Si2–O3", "group": "OH", "length_ang": 1.652, "bond_order": 0.73, "charge": -0.9, "hydrogen_bonds_accepted": 0, "angle_from_the_leaving_atom": 87}, {"atoms": "Si2–Cl4", "group": "Cl", "length_ang": 2.271, "bond_order": 0.62, "charge": -0.53, "hydrogen_bonds_accepted": 0, "angle_from_the_leaving_atom": 177}, {"atoms": "Si2–F7", "group": "F", "length_ang": 1.63, "bond_order": 0.59, "charge": -0.59, "hydrogen_bonds_accepted": 0, "angle_from_the_leaving_atom": 88}]}, {"point": "saddle 3", "what": "Between the two ends of its descents, Si2–N5 breaks.", "unstable_mode_per_cm": "179i", "that_mode_mostly_changes": ["Si2–N5"], "free_energy_at_25_C_kJ_per_mol": {"ωB97M-V": -3.1, "PBE0-D3(BJ)": 6.4, "r²SCAN-D4": -3.0, "LC-ωPBE-D3(BJ)": 6.5, "CCSD(T)": -1.3, "ωB97M-V in C-PCM": 0.1}, "energy_without_thermal_terms_by_ωB97M-V_kJ_per_mol": -69.2, "centre": "Si2", "centre's_charge": 1.79, "centre's_neighbours": [{"atoms": "Si2–N5", "group": "NH₂(Si), which leaves", "length_ang": 2.417, "bond_order": 0.22, "charge": -0.97, "hydrogen_bonds_accepted": 0}, {"atoms": "Si2–O1", "group": "OH", "length_ang": 1.618, "bond_order": 0.8, "charge": -0.93, "hydrogen_bonds_accepted": 0, "angle_from_the_leaving_atom": 86}, {"atoms": "Si2–O3", "group": "OH", "length_ang": 1.623, "bond_order": 0.79, "charge": -0.92, "hydrogen_bonds_accepted": 0, "angle_from_the_leaving_atom": 85}, {"atoms": "Si2–Cl4", "group": "Cl", "length_ang": 2.148, "bond_order": 0.74, "charge": -0.46, "hydrogen_bonds_accepted": 0, "angle_from_the_leaving_atom": 173}, {"atoms": "Si2–F7", "group": "F", "length_ang": 1.623, "bond_order": 0.59, "charge": -0.58, "hydrogen_bonds_accepted": 0, "angle_from_the_leaving_atom": 78}]}, {"point": "the products' complex", "molecules": "SiH₃O₃ClF⁻ + SiH₆N⁺ + 2 H₂O", "free_energy_at_25_C_kJ_per_mol": {"ωB97M-V": -52.3, "PBE0-D3(BJ)": -42.5, "r²SCAN-D4": -52.2, "LC-ωPBE-D3(BJ)": -43.1, "CCSD(T)": -50.7, "ωB97M-V in C-PCM": -54.4}, "energy_without_thermal_terms_by_ωB97M-V_kJ_per_mol": -118.3, "centre": "Si2", "centre's_charge": 1.85, "centre's_neighbours": [{"atoms": "Si2–N5", "group": "NH₃(Si), which leaves", "length_ang": 3.631, "bond_order": 0, "charge": -0.79, "hydrogen_bonds_accepted": 0}, {"atoms": "Si2–O1", "group": "OH", "length_ang": 1.661, "bond_order": 0.7, "charge": -0.88, "hydrogen_bonds_accepted": 1}, {"atoms": "Si2–O3", "group": "OH", "length_ang": 1.658, "bond_order": 0.71, "charge": -0.88, "hydrogen_bonds_accepted": 1}, {"atoms": "Si2–Cl4", "group": "Cl", "length_ang": 2.463, "bond_order": 0.43, "charge": -0.64, "hydrogen_bonds_accepted": 0}, {"atoms": "Si2–F7", "group": "F", "length_ang": 1.672, "bond_order": 0.52, "charge": -0.62, "hydrogen_bonds_accepted": 0}, {"atoms": "Si2–O9", "group": "OH", "length_ang": 1.661, "bond_order": 0.71, "charge": -0.88, "hydrogen_bonds_accepted": 1}]}], "barrier": {"at_25_C_kJ_per_mol": {"ωB97M-V": 42.8, "PBE0-D3(BJ)": 44.7, "r²SCAN-D4": 38.7, "LC-ωPBE-D3(BJ)": 44.0, "CCSD(T)": 53.0, "ωB97M-V in C-PCM": 50.8}, "range_over_the_methods_kJ_per_mol": 14.3, "that_range_as_percent_of_ωB97M-V's_barrier": 33, "by_ωB97M-V_it_runs": "from the separate reactants to saddle 1", "its_parts_by_ωB97M-V_kJ_per_mol": {"energy_in_a_vacuum": 4.7, "the_continuum": -21.5, "zero_point_energy": 5.5, "thermal_enthalpy": -1.9, "minus_T_times_entropy": 56.0}, "the_same_rise_by_the_structures'_B3LYP-D4_kJ_per_mol": 51.1}, "rates": [{"celsius": 25, "barrier_by_ωB97M-V_kJ_per_mol": 42.8, "log10_of_the_rate_per_second_with_1_mol_per_L_of_etchant": {"ωB97M-V": 5.3, "PBE0-D3(BJ)": 5.0, "r²SCAN-D4": 6.0, "LC-ωPBE-D3(BJ)": 5.1, "CCSD(T)": 3.5, "ωB97M-V in C-PCM": 3.9}, "log10_of_the_dilute_rate_constant_from_the_separate_reactants_by_ωB97M-V_L_per_mol_s": 5.3}, {"celsius": 80, "barrier_by_ωB97M-V_kJ_per_mol": 53.6, "log10_of_the_rate_per_second_with_1_mol_per_L_of_etchant": {"ωB97M-V": 4.9, "PBE0-D3(BJ)": 4.7, "r²SCAN-D4": 5.6, "LC-ωPBE-D3(BJ)": 4.8, "CCSD(T)": 3.4, "ωB97M-V in C-PCM": 3.8}}], "ways_into_side_wells": [{"from": "the reactants' complex", "to": "an adduct", "point": "saddle 4", "what": "Between the two ends of its descents, Si2–O10 forms and H18 moves from O10 to F7.", "unstable_mode_per_cm": "148i", "that_mode_mostly_changes": ["Si2–O10"], "free_energy_at_25_C_kJ_per_mol": {"ωB97M-V": 71.2, "PBE0-D3(BJ)": 70.6, "r²SCAN-D4": 67.3, "LC-ωPBE-D3(BJ)": 69.6, "CCSD(T)": 78.8, "ωB97M-V in C-PCM": 73.9}, "energy_without_thermal_terms_by_ωB97M-V_kJ_per_mol": 2.1, "centre": "Si2", "centre's_charge": 1.73, "centre's_neighbours": [{"atoms": "Si2–N5", "group": "NH₂(Si), which leaves", "length_ang": 1.829, "bond_order": 0.56, "charge": -0.98, "hydrogen_bonds_accepted": 0}, {"atoms": "Si2–O1", "group": "OH", "length_ang": 1.616, "bond_order": 0.83, "charge": -0.92, "hydrogen_bonds_accepted": 0, "angle_from_the_leaving_atom": 115}, {"atoms": "Si2–O3", "group": "OH", "length_ang": 1.631, "bond_order": 0.78, "charge": -0.89, "hydrogen_bonds_accepted": 0, "angle_from_the_leaving_atom": 115}, {"atoms": "Si2–Cl4", "group": "Cl", "length_ang": 2.151, "bond_order": 0.71, "charge": -0.43, "hydrogen_bonds_accepted": 0, "angle_from_the_leaving_atom": 95}, {"atoms": "Si2–O10", "group": "OH₂", "length_ang": 2.181, "bond_order": 0.26, "charge": -0.75, "hydrogen_bonds_accepted": 0, "angle_from_the_leaving_atom": 80}], "other_changing_bonds": [{"atoms": "F7–H18", "length_ang": 1.503, "bond_order": 0.16}]}], "net_reaction": {"about": "That bond's reaction with the neutral reagent, between separate molecules in the continuum with no explicit water, each at 1 mol/L but for water, which is pure. Against eight measured equilibria, ωB97M-V's net reactions are 28 kJ/mol (109%) too favourable for the four in which HF replaces a borate's OH, and 6 (47%) off on average for the rest. Against the NBS tables (Wagman et al., J. Phys. Chem. Ref. Data 11, Suppl. 2, 1982), ωB97M-V in SMD hydrates a lone HF 14 kJ/mol (43%) too weakly, and a water 4 kJ/mol (16%) too strongly, which by itself makes the side with HF too high.", "smiles": "F + O[Si](O)(Cl)N[SiH3] >> N[SiH3] + O[Si](O)(F)Cl", "free_energy_at_25_C_kJ_per_mol": {"ωB97M-V": -61.2, "PBE0-D3(BJ)": -57.0, "r²SCAN-D4": -66.9, "LC-ωPBE-D3(BJ)": -55.8, "CCSD(T)": -60.9, "ωB97M-V in C-PCM": -62.5}, "energy_without_thermal_terms_by_ωB97M-V_kJ_per_mol": -55.2}, "other_saddles_or_held_points": {"about": "These are the structures' own B3LYP-D4 energies, with no thermal terms, above the reactants' complex. None is on the paths above.", "list": [{"between": ["intermediate 2", "an adduct"], "is_a_saddle": true, "energy_kJ_per_mol": 13.8, "changing_bonds_ang": ["Si–O 2.39"]}, {"between": ["the reactants' complex", "intermediate 2"], "is_a_saddle": true, "energy_kJ_per_mol": 34.3, "changing_bonds_ang": ["Si–F 2.47"]}, {"between": ["an adduct", "an adduct"], "is_a_saddle": true, "energy_kJ_per_mol": 59.2, "changing_bonds_ang": ["Si–F 2.27", "F–H 1.14", "O–H 1.21"]}]}, "starts_in_the_search": 9210, "series": ["Si(OH)₂R–NHSiH₃, in which what changes is the group R on the centre", "SiCl(OH)₂–NHSiH₃ with each etchant"], "structures_ang": {"the separate cluster": ["O 1.765 0.213 0.268", "Si 0.550 0.442 -0.798", "O 0.817 -0.125 -2.304", "Cl 0.283 2.509 -0.977", "N -0.790 -0.360 -0.156", "Si -1.158 -0.735 1.505", "H 2.536 0.800 0.277", "H 1.335 0.393 -2.939", "H -1.511 -0.622 -0.831", "H -2.620 -0.955 1.602", "H -0.752 0.394 2.377", "H -0.455 -1.956 1.975"], "the reactants' complex": ["O 0.489 1.356 -0.649", "Si 0.721 0.552 0.742", "O -0.238 -0.752 0.958", "Cl 2.684 -0.191 0.734", "N 0.463 1.678 1.978", "Si 0.412 3.417 1.889", "F 0.728 -0.020 -2.894", "O 0.492 -3.098 -0.187", "O -2.543 -0.837 -0.699", "O -0.670 -1.853 -2.351", "H 0.622 0.896 -1.515", "H 0.052 -1.635 0.608", "H 0.363 1.290 2.917", "H 0.421 3.927 3.280", "H -0.810 3.904 1.200", "H 1.588 3.944 1.153", "H 0.097 -0.866 -2.664", "H 1.441 -3.302 -0.193", "H 0.057 -3.903 0.138", "H -1.875 -0.695 0.005", "H -2.860 0.051 -0.929", "H -0.197 -2.395 -1.674", "H -1.439 -1.467 -1.847"], "saddle 1": ["O -0.325 2.004 0.168", "Si 0.369 1.352 -1.191", "O 1.539 2.270 -1.889", "Cl -1.227 1.777 -2.534", "N 0.439 -0.345 -1.327", "Si -0.652 -1.474 -2.064", "F 2.081 1.014 0.303", "O 1.751 -0.531 2.063", "O -0.537 -1.611 1.821", "O -2.319 0.318 1.176", "H -1.703 0.985 0.799", "H 2.385 2.239 -1.415", "H 1.212 -0.777 -0.823", "H -2.042 -1.326 -1.568", "H -0.686 -1.360 -3.544", "H -0.155 -2.826 -1.706", "H 0.283 2.048 0.925", "H 1.908 0.207 1.240", "H 1.790 -0.063 2.914", "H 0.808 -0.957 1.986", "H -0.832 -2.032 2.643", "H -2.855 0.023 0.423", "H -1.232 -0.932 1.601"], "intermediate 1": ["O -1.417 -0.536 0.527", "Si -0.345 -0.535 -0.778", "O 0.152 0.993 -1.259", "Cl -2.227 -0.251 -2.202", "N 0.079 -1.965 -1.619", "Si 1.411 -3.024 -1.285", "F 0.978 -0.713 0.304", "O -1.057 3.100 0.087", "O -1.049 1.522 2.097", "O 1.426 0.967 2.452", "H -2.348 -0.544 0.254", "H 1.053 1.203 -0.967", "H -0.514 -2.226 -2.404", "H 1.345 -4.119 -2.287", "H 1.344 -3.629 0.070", "H 2.730 -2.355 -1.413", "H 2.045 1.683 2.232", "H -1.943 3.326 -0.237", "H -0.707 2.425 -0.544", "H -1.275 0.674 1.585", "H -1.097 2.254 1.370", "H -0.052 1.404 2.324", "H 1.467 0.346 1.694"], "saddle 2": ["O -1.160 2.978 -1.009", "Si -0.249 1.736 -0.417", "O 1.405 1.682 -0.607", "Cl -0.349 0.726 -2.601", "N -1.053 0.252 0.184", "Si -2.519 -0.436 -0.581", "F -0.176 2.416 1.115", "O 2.650 -0.726 -1.092", "O 0.592 -1.658 0.283", "O 1.340 -1.916 2.823", "H -1.386 2.901 -1.948", "H 1.887 2.057 0.149", "H -1.243 0.391 1.184", "H -2.159 -1.571 -1.451", "H -3.282 0.593 -1.315", "H -3.333 -0.932 0.556", "H 0.876 -1.760 1.238", "H 1.411 -1.413 -0.247", "H 2.649 -0.986 -2.026", "H -0.169 -0.732 0.224", "H 1.101 -1.133 3.346", "H 2.275 0.186 -1.073", "H 0.891 -2.654 3.265"], "intermediate 2": ["O 0.393 0.450 -0.202", "Si 0.927 -0.243 -1.585", "O -0.002 -0.471 -2.932", "Cl 1.801 1.686 -2.404", "N 0.225 -1.953 -0.944", "Si -1.577 -2.177 -0.989", "F 2.416 -0.907 -1.559", "O -0.581 -0.392 2.216", "O -0.492 2.227 3.093", "O 0.350 2.975 0.588", "H -0.195 -0.165 1.338", "H 0.577 -2.103 0.011", "H 0.664 -2.701 -1.497", "H -2.215 -0.865 -0.787", "H -1.901 -2.762 -2.303", "H -1.922 -3.108 0.106", "H 0.036 0.234 -3.596", "H 0.465 1.432 -0.032", "H 0.098 2.806 1.531", "H 0.070 -0.977 2.633", "H 0.173 2.328 3.791", "H -0.517 1.258 2.899", "H 1.206 3.428 0.624"], "saddle 3": ["O -1.353 1.718 -0.530", "Si -2.150 0.485 0.150", "O -2.174 -1.006 -0.493", "Cl -4.137 1.068 -0.423", "N -0.025 -0.177 1.090", "Si 0.610 0.921 2.321", "F -2.439 0.589 1.743", "O 0.045 -2.457 -1.117", "O 1.275 1.811 -0.899", "O 1.952 -0.595 -1.977", "H -0.360 1.726 -0.640", "H -1.343 -1.520 -0.648", "H -0.234 -1.097 1.488", "H 2.091 0.858 2.383", "H 0.040 0.496 3.619", "H 0.199 2.310 2.023", "H 1.311 -1.284 -1.686", "H 0.627 -0.343 0.320", "H -0.184 -3.092 -1.816", "H 1.565 0.972 -1.340", "H 1.484 2.520 -1.525", "H 2.813 -0.904 -1.655", "H 0.386 -3.001 -0.388"], "the products' complex": ["O 0.565 -0.754 -0.949", "Si -0.835 0.141 -0.902", "O -2.280 -0.562 -1.305", "Cl -0.531 0.493 -3.321", "N 1.927 -0.084 1.446", "Si 1.074 -0.883 2.859", "F -0.989 -0.085 0.747", "O 1.161 2.597 1.151", "O -0.731 1.791 -0.742", "O -2.601 -2.223 -3.538", "H 0.997 -0.793 -1.815", "H 2.945 -0.220 1.461", "H 1.746 0.955 1.417", "H 2.133 -1.128 3.857", "H 0.495 -2.139 2.353", "H 0.072 0.075 3.352", "H 1.578 -0.442 0.528", "H -2.781 -0.897 -0.543", "H 0.717 2.953 1.936", "H 0.437 2.418 0.507", "H -0.619 2.266 -1.580", "H -2.507 -1.644 -2.750", "H -1.974 -1.837 -4.170"], "saddle 4": ["O 0.433 1.147 -1.669", "Si 1.356 0.259 -0.683", "O 2.676 -0.608 -1.089", "Cl 2.466 1.899 0.157", "N 0.577 -0.215 0.903", "Si 1.567 -0.328 2.439", "F -1.550 -0.149 -2.600", "O -1.487 1.544 1.195", "O -3.181 0.678 -0.738", "O 0.170 -1.442 -1.357", "H -0.359 0.728 -2.125", "H 2.582 -1.458 -1.544", "H -0.224 0.478 1.070", "H 1.536 0.997 3.079", "H 2.924 -0.767 2.071", "H 0.867 -1.343 3.252", "H 0.095 -1.112 0.747", "H -0.604 -1.097 -1.917", "H -2.154 1.230 0.527", "H -2.601 0.326 -1.468", "H -3.725 -0.074 -0.459", "H 0.568 -2.180 -1.846", "H -1.932 1.485 2.054"]}, "run_times": ["search by a learned potential (OrbMol-v2) plus a model of solvation, 4 runs (11 to 23 atoms): 106 to 1,095 s each on 16 vCPUs (AMD EPYC).", "convergence of saddles, with the descents to their ends, by B3LYP-D4 in C-PCM water, in PySCF, 7 runs (23 atoms): 467 to 864 s each on 8 vCPUs (AMD EPYC, Intel Xeon).", "relaxation of the lowest candidates by B3LYP-D4 in C-PCM water, in PySCF, 4 runs (23 atoms): 249 to 611 s each on 8 vCPUs (AMD EPYC).", "vibrations by B3LYP-D4 in C-PCM water, in PySCF, 8 runs (23 atoms): 510 to 716 s each on 16 vCPUs (AMD EPYC, Intel Xeon).", "def2-TZVPD single points in PySCF, in four functionals in SMD water, and in ωB97M-V also in C-PCM and a vacuum, 16 runs (2 to 23 atoms): 11 to 844 s each on 4 vCPUs (AMD EPYC, Intel Xeon).", "relaxation of the lowest candidates by B3LYP-D4 in C-PCM water, in PySCF, 9 runs (2 to 12 atoms): 12 to 201 s each on 4 vCPUs (AMD EPYC, Intel Xeon).", "vibrations by B3LYP-D4 in C-PCM water, in PySCF, 6 runs (2 to 12 atoms): 7 to 288 s each on 4 vCPUs (AMD EPYC, Intel Xeon).", "search by a learned potential (OrbMol-v2) plus a model of solvation, 3 runs (2 to 7 atoms): 11 to 127 s each on 4 vCPUs (AMD EPYC)."]}